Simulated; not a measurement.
{"formula": "CsSc5S8", "space_group": "C2/m", "property": "effective masses", "method": {"name": "r²SCAN without spin–orbit coupling or phonons, as the bare bands' conductivity masses, averaged over each edge's carriers at 300 K", "program": "The DFT code and BoltzTraP2 26.3.1", "known_error": "In our tests against HSE06 with spin–orbit coupling, r²SCAN's mean masses were 8% off for the electrons of 12 semiconductors and 13% off for the holes of nine, which were mostly too light."}, "notes": ["A carrier's mass is the harmonic mean over directions.", "The distance to the next band is the least at one k-point, among the states within 0.1 eV of the edge.", "Coordinates of k are in the reciprocal axes of the conventional cell.", "The remaining notes are on the crystal's structure and ground state.", "The gap in r²SCAN is typically 20 to 30% too narrow, by our tests."], "structure": {"cell": {"a": 19.163, "b": 3.744, "c": 9.324, "beta": 104.41}, "sites": [["Cs", "2a", 0, 0, 0], ["Sc", "2d", 0, 0.5, 0.5], ["Sc", "4i", 0.1574, 0, 0.4653], ["Sc", "4i", 0.2047, 0, 0.8416], ["S", "4i", 0.0778, 0, 0.6504], ["S", "4i", 0.2658, 0, 0.3469], ["S", "4i", 0.3301, 0, 0.0108], ["S", "4i", 0.4146, 0, 0.6753]], "relaxed_in": "r²SCAN", "starting_structure": "a calculated one from the Alexandria database"}, "values": {"electron_mass_mₑ": 1.3, "electron_masses_by_direction_mₑ": {"along b": 0.9, "at 2° from a": 1.2, "at 2° from the normal to the ab plane": 3.4}, "electron_density_of_states_mass_mₑ": 2.5, "effective_density_of_conduction_states_at_300_K_per_cm3": 9.9e+19, "conduction_bottom_at": "zone-boundary point k = (0.5, 0.5, −0.5)", "distance_to_the_next_conduction_band_eV": 0.29, "hole_mass_mₑ": 0.78, "hole_masses_by_direction_mₑ": {"at 4° from a": 0.43, "along b": 0.75, "at 4° from the normal to the ab plane": 6.1}, "hole_density_of_states_mass_mₑ": 1.5, "effective_density_of_valence_states_at_300_K_per_cm3": 4.4e+19, "valence_top_at": "zone-boundary point k = (0, 0, 0.5)", "distance_to_the_next_valence_band_eV": 0.0}, "ground_state": {"method": "r²SCAN", "program": "dft", "energy_above_hull_meV_per_atom": 2, "magnetic_order": "none"}, "run_times": {"this_property": ["r²SCAN single point with band energies, 6 runs (14 atoms, 36 k-points): from 5 s (bands at 156 k-points) to 18 s (bands at 320 k-points) on 16 vCPUs (AMD EPYC), summing to 70 s.", "BoltzTraP2, band interpolation and Boltzmann transport (14 atoms, 5 bands, 726 irreducible k-points): 27 s on 4 vCPUs (Intel Xeon).", "Together these used 20 vCPU-minutes."]}}